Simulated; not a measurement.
{"formula": "CrIr2Pd", "space_group": "R-3m", "property": "magnetic ordering temperature, exchange couplings and magnons", "method": {"name": "r²SCAN linear response, with a classical Monte Carlo", "program": "The DFT code and UppASD 6.0.2"}, "notes": ["The spins are turned slightly, with all the electrons free to relax, and the energy is mapped on E = −Σ J e·e over pairs of unit vectors, so a positive J favours parallel spins.", "The response is on a k-mesh of 900 points, with 92 empty bands and a smearing of 0.1 eV.", "The model leaves out anisotropy, which can hold a collinear order against a small gain.", "The Curie–Weiss temperature is much rougher than an ordering temperature, and can have the wrong sign where couplings compete.", "A coupling's neighbours are the number of such pairs that an atom of its first site has, on average.", "The values leave out spin–orbit coupling.", "The remaining notes are on the crystal's structure and ground state.", "r²SCAN puts the magnetic metals Cr, Fe and Co too low in energy beside many of their compounds, so one that has been made can seem unstable, most of all where that element is among its competing phases.", "r²SCAN can give a metal moments that are too large, or that the real one lacks, and can choose the wrong order."], "caution": "Some of these results are doubtful; see the notes after them.", "values": {"neel_temperature_K": null, "mean_field_temperature_K": null, "curie_weiss_temperature_K": -1140, "model_keeps_the_order": false, "magnon_bandwidth_meV": null, "mean_spins_with_what_they_induce_μB": {"Cr": 1.63}, "chief_couplings": [{"pair": "Cr–Cr", "distance_Å": 2.72, "neighbours": 4, "spins": "opposed", "J_meV": -75.0}, {"pair": "Cr–Cr", "distance_Å": 2.72, "neighbours": 2, "spins": "parallel", "J_meV": -15.1}, {"pair": "Cr–Cr", "distance_Å": 4.7, "neighbours": 2, "spins": "parallel", "J_meV": 2.4}, {"pair": "Cr–Cr", "distance_Å": 4.7, "neighbours": 4, "spins": "opposed", "J_meV": 0.3}, {"pair": "Cr–Cr", "distance_Å": 5.43, "neighbours": 4, "spins": "parallel", "J_meV": 6.5}, {"pair": "Cr–Cr", "distance_Å": 5.43, "neighbours": 2, "spins": "parallel", "J_meV": -5.4}, {"pair": "Cr–Cr", "distance_Å": 9.73, "neighbours": 8, "spins": "parallel", "J_meV": 1.1}, {"pair": "Cr–Cr", "distance_Å": 9.73, "neighbours": 4, "spins": "opposed", "J_meV": 0.5}]}, "structure": {"cell": {"a": 2.716, "c": 26.403}, "sites": [["Cr", "3a", 0, 0, 0], ["Ir", "6c", 0, 0, 0.2555], ["Pd", "3b", 0, 0, 0.5]], "relaxed_in": "r²SCAN", "starting_structure": "a calculated one from the Alexandria database"}, "ground_state": {"method": "r²SCAN", "program": "dft", "energy_above_hull_meV_per_atom": 109, "magnetic_order": "antiferromagnetic"}, "notes_on_the_results": {"notes": ["In this calculation it is a metal.", "All of one atom's couplings add up to: Cr +296 meV. In such a sum each counts as positive where it favours this order. The model fades them out between 7 and 14 Å, and each sum is of the faded ones, though the chief couplings are given whole. Pairs that the crystal's symmetry relates have different couplings in this order, which no Heisenberg model on a rigid lattice would give. One cause may be that the order strains the cell, so that the pairs' lengths differ from those listed by up to 0.03 Å. The couplings are therefore averaged for all but the magnons, and then add up to: Cr +128 meV. In the model, parallel spins lie 211 meV per spin above this order, with the structure held.", "Cooled in UppASD, the model ends in a spiral or canted state, 16 meV per spin below this order. That gain is 19.6% of the cooled state's energy. In that state the Cr–Cr pairs at 2.72 Å that are parallel in this order have a mean cosine of −0.45, and the Cr–Cr pairs at 2.72 Å that are opposed in this order have a mean cosine of −0.53.", "In a classical Monte Carlo (UppASD) the cooled state orders at 146 K, against 616 K in mean field. Since that state isn't the collinear order that was calculated, neither of its temperatures is given as a value. Couplings from small turns may not hold so far from the calculated order, so they suggest only that turning some spins would lower it. In one direction its order has next to no stiffness, since its layers or chains are hardly coupled or since couplings cancel, and a lone layer or chain of such spins never quite orders. So the Monte Carlo's figure is only an estimate: the temperature at which the order spreads across the finite sample that was simulated, or across one of its layers. Whether and where the real crystal orders would depend on its anisotropy and on quantum fluctuations, which are left out.", "The remaining notes are on the crystal's structure and ground state.", "In its magnetic order, a distortion strains the crystal by up to 0.8% and shifts atoms by up to 0.02 Å, which is averaged out in the structure that is given."]}, "run_times": {"this_property": ["r²SCAN single point (8 atoms, 144 k-points, spin-polarised, light settings): 10 s on 4 vCPUs (AMD EPYC).", "r²SCAN single point with exchange couplings (8 atoms, 900 k-points, spin-polarised): 33 min on 16 vCPUs (AMD EPYC).", "UppASD, classical Heisenberg Monte Carlo temperature scan with the model's ground state and spin waves (2 spins and 202 couplings per cell, supercells of some thousands of spins): 56 s on 16 vCPUs (AMD EPYC).", "Together these used 8.9 vCPU-hours."]}}